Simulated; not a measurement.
{"formula": "LaHg3", "space_group": "P6_3/mmc", "property": "optical response and colour of a metal", "method": {"name": "r²SCAN", "program": "our DFT code", "known_error": "In our tests on 21 metals, its reflectance near 633 nm missed the measured one by 4 percentage points in the median, but by 19 to 28 in copper, TiN and AuAl₂, and in an earlier test by 38 in VN."}, "notes": ["The spectrum is that of independent particles, without local fields or spin–orbit coupling. The free electrons' damping isn't calculated, but taken as 0.1 eV. The transitions between bands are smeared by 0.1 eV, and their lifetimes, which would smooth peaks and dips, are left out.", "A reflectance is a flat surface's at normal incidence, and the colour is that of its mirror reflection in daylight. They and ε are means over polarisations. The film is free-standing and has that mean ε, and the sunlight is AM1.5G. The sphere is far smaller than the wavelength, and a value for a range is a mean over photon energy. The dip is the lowest clear local minimum from 390 to 750 nm, and its place is only rough.", "r²SCAN misplaces the f levels of La, so the transitions from or to them are unreliable.", "The lowest plasmon is taken as the first energy at which ε₁ rises through zero with an ε₂ under 2, or under 5 if that zero is sharp. The strongest peak of energy loss can lie far higher. Over 8 eV ε₁ often grazes zero, so the plasmon can be many eV wide, and another zero could have counted. Its energy hasn't been tested against measurement."], "caution": "The crystal's structure or ground state is in some doubt; see the notes after the results.", "structure": {"cell": {"a": 6.905, "c": 5.028}, "sites": [["La", "2c", "1/3", "2/3", 0.25], ["Hg", "6h", 0.8402, 0.6804, 0.25]], "relaxed_in": "r²SCAN", "starting_structure": "a calculated one from the Materials Project"}, "values": {"unscreened_plasma_energy_of_free_electrons_eV": 4.16, "polarisation_of_plasmon_and_onset": "none, as they are those of the mean ε", "lowest_plasmon_eV": 10.59, "interband_onset_eV": null, "reflectance_percent": {"450 nm": 44, "550 nm": 50, "633 nm": 64, "650 nm": 66}, "permittivity_at_633_nm": {"ε1": -6.7, "ε2": 11}, "dip_in_reflectance": {"wavelength_nm": 490, "reflectance_percent": 42}, "interband_ε2": {"0.5 eV": 90, "0.75 eV": 55, "1 eV": 36, "1.25 eV": 28, "1.5 eV": 17, "2 eV": 11, "3 eV": 13, "5 eV": 4.9}, "plasmonic_quality_−ε1/ε2_at_633_nm": 0.62, "colour_CIELAB": {"L*": 77, "a*": 10, "b*": 9, "C*": 13}, "sunlight_absorbed_by_an_opaque_piece_percent": 35, "daylight_through_a_10_nm_film_percent": 39, "width_of_hyperbolic_range_eV": 0.0, "absorption_of_a_small_sphere_in_water_um2_per_um3": {"400 to 700 nm": 23, "700 to 1350 nm": 4.6}, "mean_interband_ε2_from_800_to_2500_nm": 41}, "ground_state": {"method": "r²SCAN", "program": "our DFT code", "energy_above_hull_meV_per_atom": 0, "magnetic_order": "none"}, "notes_on_the_results": {"notes": ["The free electrons' plasma energy is 4.16 eV (4.2 across c and 4.1 along c). The mean ε₁ first rises through zero at 2.54 eV, but with an ε₂ of 10 that is too damped to count as a plasmon. The lowest zero that is sharp, or has little loss, is the plasmon at 10.59 eV.", "Up to 8 eV, the mean ε₂ of the transitions between bands has local peaks of 13 at 3.1 eV and 3.9 at 6.8 eV. It is already over 1 at 0.3 eV, the lowest energy that is looked at, so no onset is given. A clear window, in which it stays under 1 just above the plasmon, is looked for only where the plasmon lies under 5 eV.", "At 633 nm, by axis, ε is −9.0 + 7.3i across c and −2.2 + 18i along c. Depending on the polarisation, it reflects 69% across c and 55% along c, a contrast of 15 points by the unrounded values.", "Between 0.5 and 5 eV, a small sphere of it in water absorbs with its most prominent peak at 2.24 eV, where its cross-section for each volume is 31 μm² per μm³ and ε is −3.1 + 6.1i for the polarisation that absorbs most. By 5 eV that cross-section has risen further, to 106. The sphere's plasmon needs ε₁ near −3.5 and a small ε₂.", "From 2.66 eV to 3.14 eV, ε₁ is negative for one polarisation and positive for another, and that is the widest of several such stretches. But to count as hyperbolic it has to be larger in size than ε₂ in both, and no such range is 0.05 eV wide. Within that stretch it comes nearest at 2.96 eV, where ε is 1.7 + 9.8i across c and −5.4 + 19i along c.", "The remaining notes are on the crystal's structure and ground state.", "Only estimates put some other structures of this formula higher, so one may still be lower. They rest partly on a stored DFT result in VASP's r²SCAN, shifted by a fit to the scale of our DFT code's r²SCAN, and partly on a structure that a learned potential relaxed, and DFT didn't."]}, "run_times": {"this_property": ["Our DFT code, r²SCAN single point with independent-particle optics (8 atoms, 441 k-points, 82 empty bands): 38 min on 4 vCPUs (AMD EPYC)."]}}